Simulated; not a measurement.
{"formula": "YMgPdAu", "space_group": "F-43m", "property": "orbital make-up of the electronic states", "method": {"name": "r²SCAN, with Löwdin's projections of the states", "program": "our DFT code", "known_error": "In our tests on 61 crystals, our DFT code and VASP agreed within 0.05 eV on a centre and 1 point on a share nine times in ten, but another choice of orbitals often changes a share by 10 to 60% of itself, and typically moves a centre by 0.1 eV, or by 0.3 for an early metal's d and 0.7 for a metal's p."}, "notes": ["Our DFT code projects the states on free atoms' orbitals, made orthogonal by Löwdin's method, and our own script averages over energy, so counts and shares are approximate.", "A shell's centre is the mean energy of the middle 80% of its filled states, over all its element's atoms, and its marks are the means around their 10% and 90% points. Its count includes its share of the bonds, so a formally empty shell has one too.", "Energies are from the Fermi level, and states are counted down to −12 eV, or −17 for Y 4d. A shell may have gaps between its marks, so its centre is a mean and needn't be a level. Weight in a distant band can pull a mark far out, and the centre too.", "Densities of states are of both spins, and are converged to about 5%, except beside narrow peaks and in dips. Those at the Fermi level are averaged over about 0.1 eV, so beside a steep edge they take in its tail.", "The d shell of Y is wide enough to take in part of the neighbours' states, so its weight in the filled states and at the Fermi level can be too high.", "These states are calculated without spin–orbit coupling, which would split Au 5d."], "caution": "Some of these results are doubtful; see the notes after them.", "structure": {"cell": {"a": 6.81}, "sites": [["Y", "4a", 0, 0, 0], ["Mg", "4b", 0.5, 0.5, 0.5], ["Pd", "4c", 0.25, 0.25, 0.25], ["Au", "4d", 0.75, 0.75, 0.75]], "relaxed_in": "r²SCAN", "starting_structure": "a calculated one from the Alexandria database"}, "values": {"filled_shells": {"Y 4d": {"electrons_per_atom": 2.3, "centre_eV": -2.64, "lower_mark_eV": -5.4, "upper_mark_eV": -0.2}, "Pd 4d": {"electrons_per_atom": 9.5, "centre_eV": -2.99, "lower_mark_eV": -4.0, "upper_mark_eV": -2.2}, "Au 5d": {"electrons_per_atom": 9.6, "centre_eV": -5.12, "lower_mark_eV": -5.5, "upper_mark_eV": -4.2}}, "states_at_the_fermi_level_per_eV_per_atom": 0.57, "mean_states_per_eV_per_atom_in_ranges_from_the_fermi_level": {"−1.5 to 0 eV": 0.41, "−0.3 to 0 eV": 0.56, "0 to 0.3 eV": 0.52, "0 to 1.5 eV": 0.44}, "shares_at_the_fermi_level_percent": {"Y 4d": 45, "Pd 4d": 7, "Au 5d": 3, "the rest": 45}, "states_at_the_fermi_level_per_eV_per_atom_of_its_element": {"Y 4d": 1.03, "Pd 4d": 0.17, "Au 5d": 0.071}}, "ground_state": {"method": "r²SCAN", "program": "our DFT code", "energy_above_hull_meV_per_atom": 46, "magnetic_order": "none"}, "notes_on_the_results": {"notes": ["Within 1.5 eV of the Fermi level the density of states, per eV and atom and averaged over about 0.1 eV, is highest (0.59) at −0.05 eV. Within 1.5 eV of the Fermi level it is lowest (0.23) at the upper end of that range.", "The rest of the states lies in shells that aren't named, such as most elements' outer s, or in no orbital, as between the atoms. At the Fermi level it is so large that the named shells are a poor description. Most metals' empty p shells aren't projected on, so their neighbours' counts and shares take in part of that weight."]}, "run_times": {"this_property": ["Our DFT code, r²SCAN single point with density of states (4 atoms, 9×9×9 k-mesh, 17×17×17 k-mesh for the density of states): 16 s on 4 vCPUs (AMD EPYC)."]}}